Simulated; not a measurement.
{"formula": "C8H10N2OS", "space_group": "P-1", "property": "electric field gradients and quadrupole couplings", "method": {"name": "r²SCAN+rVV10", "program": "dft", "known_error": "In our tests on 74 crystals, 83 quadrupole couplings of various elements lay typically 10% from the measured ones, and within 25% four times in five, though small ones can be far off."}, "notes": ["The gradients are for atoms at rest. Vzz is the tensor's principal value of largest size. A coupling is the size of eQVzz/h, for the isotope's tabulated quadrupole moment Q (Stone, IAEA, INDC(NDS)-0833, 2021). A site's number counts its element's sites in the structure's order.", "Our tests had no ²H, and no ¹⁴N in a molecule. Where water or a CH₃, NH₃ or NH₄ group turns, a measured coupling is an average, and can be far smaller.", "The remaining notes are on the crystal's structure and ground state.", "In a crystal of molecules, the gap in r²SCAN+rVV10 was typically 35 to 45% narrower than by G₀W₀ in our tests."], "values": {"sites": {"C1": {"Vzz_1e21_V_per_m2": 4.7, "asymmetry": 0.02}, "C2": {"Vzz_1e21_V_per_m2": -3.5, "asymmetry": 0.2}, "C3": {"Vzz_1e21_V_per_m2": 2.67, "asymmetry": 0.13}, "C4": {"Vzz_1e21_V_per_m2": 2.26, "asymmetry": 0.22}, "C5": {"Vzz_1e21_V_per_m2": 2.18, "asymmetry": 0.24}, "C6": {"Vzz_1e21_V_per_m2": -2.57, "asymmetry": 0.45}, "C7": {"Vzz_1e21_V_per_m2": 2.63, "asymmetry": 0.13}, "C8": {"Vzz_1e21_V_per_m2": 2.78, "asymmetry": 0.39}, "H1": {"Vzz_1e21_V_per_m2": 2.67, "asymmetry": 0.08, "isotope": "2H", "quadrupole_coupling_size_MHz": 0.185, "highest_NQR_line_MHz": 0.142}, "H2": {"Vzz_1e21_V_per_m2": 2.83, "asymmetry": 0.06, "isotope": "2H", "quadrupole_coupling_size_MHz": 0.196, "highest_NQR_line_MHz": 0.15}, "H3": {"Vzz_1e21_V_per_m2": 2.77, "asymmetry": 0.1, "isotope": "2H", "quadrupole_coupling_size_MHz": 0.192, "highest_NQR_line_MHz": 0.148}, "H4": {"Vzz_1e21_V_per_m2": 2.63, "asymmetry": 0.09, "isotope": "2H", "quadrupole_coupling_size_MHz": 0.182, "highest_NQR_line_MHz": 0.14}, "H5": {"Vzz_1e21_V_per_m2": 2.9, "asymmetry": 0.07, "isotope": "2H", "quadrupole_coupling_size_MHz": 0.2, "highest_NQR_line_MHz": 0.154}, "H6": {"Vzz_1e21_V_per_m2": 2.81, "asymmetry": 0.09, "isotope": "2H", "quadrupole_coupling_size_MHz": 0.194, "highest_NQR_line_MHz": 0.15}, "H7": {"Vzz_1e21_V_per_m2": 3.5, "asymmetry": 0.16, "isotope": "2H", "quadrupole_coupling_size_MHz": 0.242, "highest_NQR_line_MHz": 0.192}, "H8": {"Vzz_1e21_V_per_m2": 2.89, "asymmetry": 0.22, "isotope": "2H", "quadrupole_coupling_size_MHz": 0.2, "highest_NQR_line_MHz": 0.161}, "H9": {"Vzz_1e21_V_per_m2": 3.17, "asymmetry": 0.19, "isotope": "2H", "quadrupole_coupling_size_MHz": 0.219, "highest_NQR_line_MHz": 0.175}, "H10": {"Vzz_1e21_V_per_m2": 2.82, "asymmetry": 0.07, "isotope": "2H", "quadrupole_coupling_size_MHz": 0.195, "highest_NQR_line_MHz": 0.15}, "O": {"Vzz_1e21_V_per_m2": 16.9, "asymmetry": 0.77, "isotope": "17O", "quadrupole_coupling_size_MHz": 10.5, "highest_NQR_line_MHz": 2.88}, "N1": {"Vzz_1e21_V_per_m2": -7.96, "asymmetry": 0.43, "Vzz_axis": "at 87° to the line to its nearest atom, an H", "isotope": "14N", "quadrupole_coupling_size_MHz": 3.94, "highest_NQR_line_MHz": 3.38}, "N2": {"Vzz_1e21_V_per_m2": -7.41, "asymmetry": 0.33, "Vzz_axis": "at 88° to the line to its nearest atom, an H", "isotope": "14N", "quadrupole_coupling_size_MHz": 3.66, "highest_NQR_line_MHz": 3.05}, "S": {"Vzz_1e21_V_per_m2": 21.9, "asymmetry": 0.32, "isotope": "33S", "quadrupole_coupling_size_MHz": 36.8, "highest_NQR_line_MHz": 18.7}}}, "structure": {"cell": {"a": 6.675, "b": 8.339, "c": 8.817, "alpha": 65.04, "beta": 70.55, "gamma": 82.09}, "sites": [["C", "2i", 0.0045, 0.0049, 0.2827], ["C", "2i", 0.0065, 0.7643, 0.9876], ["C", "2i", 0.0259, 0.5141, 0.2513], ["C", "2i", 0.082, 0.3908, 0.869], ["C", "2i", 0.2033, 0.824, 0.9661], ["C", "2i", 0.2253, 0.5713, 0.2283], ["C", "2i", 0.3121, 0.7266, 0.0862], ["C", "2i", 0.3928, 0.3086, 0.4037], ["H", "2i", 0.0335, 0.1001, 0.7466], ["H", "2i", 0.0466, 0.6042, 0.6361], ["H", "2i", 0.1151, 0.9546, 0.3591], ["H", "2i", 0.1406, 0.949, 0.6441], ["H", "2i", 0.2355, 0.4359, 0.8529], ["H", "2i", 0.2734, 0.9451, 0.8574], ["H", "2i", 0.274, 0.2598, 0.2398], ["H", "2i", 0.3937, 0.5539, 0.3965], ["H", "2i", 0.3961, 0.0822, 0.3714], ["H", "2i", 0.4656, 0.7726, 0.0695], ["O", "2i", 0.109, 0.1501, 0.1253], ["N", "2i", 0.3372, 0.4794, 0.3517], ["N", "2i", 0.3417, 0.2088, 0.3375], ["S", "2i", 0.472, 0.779, 0.4452]], "relaxed_in": "r²SCAN+rVV10", "starting_structure": "a measured one from the Crystallography Open Database"}, "ground_state": {"method": "r²SCAN+rVV10", "program": "dft", "energy_above_hull_meV_per_atom": 181, "magnetic_order": "none"}, "notes_on_the_results": {"notes": ["By Löwdin's projections, N1's p orbital along the axis of Vzz holds 1.60 electrons, and the two across it 1.23 each on average; N2's p orbital along the axis of Vzz holds 1.64 electrons, and the two across it 1.29 each on average. These counts move charge from anions to cations, so they compare only between sites with like neighbours, and to about 0.03 electron. In our tests such counts followed large changes of a gradient, but not always those of about 10%."]}, "run_times": {"this_property": ["r²SCAN+rVV10 single point with electric field gradients (44 atoms, 96 k-points): 20 s on 16 vCPUs (AMD EPYC).", "r²SCAN+rVV10 single point (44 atoms, 96 k-points): 25 s on 16 vCPUs (AMD EPYC).", "Together these used 12 vCPU-minutes."]}}